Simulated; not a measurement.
{"formula": "BaSr2Ca", "space_group": "Fm-3m", "property": "surface energy and work function", "of": {"face": "(1 0 0)", "terminations": ["2 Sr, with BaCa at 2.38 Å beneath it as cut", "BaCa, with 2 Sr at 2.38 Å beneath it as cut"]}, "method": {"name": "r²SCAN on a slab", "program": "dft", "known_error": "In our r²SCAN tests, work functions were 0.2 eV too low on average and up to 0.7 (37 faces of 16 crystals), and five elements' mean surface energies within 21% of measurement; compounds' are untested."}, "notes": ["The surface stress is rough: in our test on one face of a metal, it went from 0.8 to 1.9 N/m with the mesh and the thickness.", "The cut breaks 8.8 Ba–Sr (4.12 Å), 8.8 Sr–Ca (4.12 Å), 4.4 Ba–Ca (4.76 Å) and 4.4 Sr–Sr (4.76 Å) bonds per nm², for the two new faces together.", "The slab's two sides differ, so its energy and stress are their means, and any pair of numbers is in the order of the terminations.", "The slab is bare and stoichiometric. A learned potential (PET-OMat) chose its cut and starting positions, from which r²SCAN relaxed it, with its middle held. A reconstruction may have been missed, and no other thickness was tried."], "caution": "Some of these results are doubtful; see the notes after them.", "values": {"mean_surface_energy_J_per_m2": 0.39, "work_function_eV": [2.55, 2.45], "mean_tensile_surface_stress_averaged_over_directions_N_per_m": 0.5, "outer_atoms_move_out_from_slab_middle_A": [{"Sr": 0.03}, {"Ba": 0.28, "Ca": -0.16}]}, "structure": {"cell": {"a": 9.514}, "sites": [["Ba", "4a", 0, 0, 0], ["Sr", "8c", 0.25, 0.25, 0.25], ["Ca", "4b", 0.5, 0.5, 0.5]], "relaxed_in": "r²SCAN", "starting_structure": "a calculated one from the Alexandria database", "slab": {"atoms": 12, "thickness_A": 14.3, "surface_cell": {"a": 6.73, "b": 6.73, "gamma": 90.0}}}, "ground_state": {"method": "r²SCAN", "program": "dft", "energy_above_hull_meV_per_atom": 28, "magnetic_order": "none"}, "notes_on_the_results": {"notes": ["The atoms of so soft a crystal can stay where the learned potential left them, with forces under the limit, so the outer atoms' moves are unsure.", "Another cut of this face gives 0.47 J/m²."]}, "run_times": {"this_property": ["The learned potential PET-OMat, first guess at the structure, which DFT may not use (4 atoms): 14 s on 4 vCPUs (AMD EPYC).", "The learned potential PET-OMat, screening and relaxations of candidate slabs, 3 runs (at most 112 atoms): from 22 s (1 face) to 69 s (9 faces) on 16 vCPUs (Intel Xeon), summing to 2.0 min.", "r²SCAN relaxation in a fixed cell, 5 runs (cell with vacuum): from 12 s (12 atoms, 36 k-points, 4 steps) to 3.0 min (24 atoms, 24 k-points, 4 steps) on 16 vCPUs, summing to 4.3 min.", "r²SCAN single point, 6 runs: from 18 s (12 atoms, 81 k-points, cell with vacuum) to 85 s (24 atoms, 45 k-points, cell with vacuum) on 16 vCPUs, summing to 4.6 min.", "r²SCAN single point, 4 runs: from 17 s (4 atoms, 972 k-points) to 30 s (4 atoms, 1,080 k-points) on 4 vCPUs (AMD EPYC), summing to 92 s.", "Together these used 3.0 vCPU-hours.", "These runs were for 5 cuts of its faces together."]}}